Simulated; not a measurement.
{"guest": "Ir", "face": "Ru(10-11)", "about": "Ir in place of Ru, from the face inwards. That bears on whether it gathers at the face of a growing film of Ru, or is buried in it. The face was cut from the crystal with a = 2.71, c = 4.28 Å.", "method": "Plane-wave PAW DFT in VASP 6.6.1, with its usual datasets at 450 eV. rev-vdW-DF2 made the structures, from the proposals of the learned potential PET-MAD. RPBE, BEEF-vdW and r²SCAN+rVV10 are single points on those, with all lengths scaled to each one's own lattice. The face is an ideal one, in a small cell with no other defect, and energies are electronic unless they say otherwise. The slab is Ru60, 10.5 Å thick with its lowest 20 atoms held, in a cell of 0.66 nm² by 24.1 Å. Its k-mesh is 3×3 for structures and 4×4 shifted for energies, which are extrapolated from a Gaussian smearing of 0.2 eV, and have a dipole correction. The slab's runs have no spin, and each state was tested for a magnet from one start in rev-vdW-DF2. Against rev-vdW-DF2's, lengths are +0.9% in RPBE, +0.8% in BEEF-vdW, -0.3% in r²SCAN+rVV10. The guest is counted from solid Ir, and the atom that it replaces from solid Ru.", "search": "One Ru atom was replaced in each of 4 of its planes. At each site, PET-MAD relaxed 32 starts up to 1.5 Å off the site, and DFT the lowest one or two that stayed within 2.4 Å of it and left the other atoms on theirs. Any structure in which whole planes of the film had slid was set aside, even if lower, since these values are for the unfaulted film. The guest may be lower between the atoms, on top of the face, or where a neighbour has filled the site, none of which is sought here, and nor is any barrier.", "known_errors": ["Our check against measurements, mostly quoted ones, had only lone atoms in pure metals, with no halogen and only two on a lattice site. It added the interstitials' zero-point energies. For the deepest H's energy against the enthalpy of solution in the bulk, in 14 cases (H), rev-vdW-DF2 was off by a mean 0.11 eV (24% of their mean size), and by 21% in the changes between them, which met our mark. The first figure is 42% in RPBE, 52% in BEEF-vdW and 23% in r²SCAN+rVV10. For the face's state against the deepest, beside the enthalpy of segregation, in 15 cases (C, S, Si and H), rev-vdW-DF2 was off by a mean 0.29 eV (23% of their mean size), and by 56% in the changes between them, which missed our mark. The first figure is 25% in RPBE, 25% in BEEF-vdW and 30% in r²SCAN+rVV10. Those on a lattice site were off by 0.70 eV (50%) and 0.75 eV (79%), against measurements that we had marked beforehand as weak.", "In random samples, the differences between a case's states and tops moved by a mean 0.01 eV (1% of their mean size) and at most 0.10 eV, in 174 cases, with two more k-points each way in rev-vdW-DF2. Lone atoms' formation energies then moved by a mean 0.01 eV (1% of their mean size) and at most 0.14 eV, in 171 cases. The Bader charges' grid wasn't tested.", "Our DFT code, a second code with its own datasets, differed on the energies between states and tops by a mean 0.02 eV (1% of their mean size) and at most 0.14 eV, in 122 cases, and in r²SCAN+rVV10 by a mean 0.02 eV (1% of their mean size) and at most 0.15 eV, in 122 cases. It didn't repeat the formation energies.", "On lattice sites, a larger slab moved those differences in rev-vdW-DF2 by a mean 0.11 eV (13% of their mean size) and at most 0.53 eV, in 18 cases, and the formation energies by a mean 0.09 eV (5% of their mean size) and at most 0.59 eV, in 20 cases.", "Between the atoms, a larger slab moved those differences in rev-vdW-DF2 by a mean 0.08 eV (4% of their mean size) and at most 0.37 eV, in 9 cases, and the formation energies by a mean 0.05 eV (4% of their mean size) and at most 0.20 eV, in 9 cases.", "With three times the starts, on the same potential, 1 of 119 states and 1 of 15 tops were new or over 0.05 eV lower."], "sites": [{"site_under_the_outermost_atoms_Å": 0.0, "the_guest_lies": "in the site", "formation_energy_eV": {"rev-vdW-DF2": -0.39, "RPBE": -0.4, "BEEF-vdW": -0.37, "r²SCAN+rVV10": -0.43, "range": "0.06 eV, 15% of their mean size", "signs": "agree"}, "energy_over_that_at_4.4_Å_eV": {"rev-vdW-DF2": -0.16, "RPBE": -0.17, "BEEF-vdW": -0.16, "r²SCAN+rVV10": -0.19, "range": "0.03 eV, 18% of their mean size", "signs": "agree"}, "in_rev-vdW-DF2": {"move_off_the_site_Å": 0.02, "height_over_the_clean_face's_outermost_atoms_Å": 0.02, "nearest_neighbours_Å": {"Ru": [2.57, 2.63, 2.63, 2.65, 2.65, 2.67, 2.71, 2.71]}, "bader_charge_e": -0.37, "largest_move_of_a_film_atom_Å": 0.02, "it_and_its_neighbours_Å": "Ir 0.00 0.00 0.02; Ru -0.66 -0.92 -2.29; Ru -2.40 -1.02 -0.29; Ru -0.20 -2.60 -0.29; Ru -0.45 1.71 -1.97; Ru 1.76 0.12 -1.97; Ru 1.55 2.16 -0.29; Ru -2.20 1.58 0.00; Ru 2.20 -1.59 0.00"}}, {"site_under_the_outermost_atoms_Å": 0.3, "the_guest_lies": "in the site", "formation_energy_eV": {"rev-vdW-DF2": -0.4, "RPBE": -0.41, "BEEF-vdW": -0.38, "r²SCAN+rVV10": -0.44, "range": "0.06 eV, 15% of their mean size", "signs": "agree"}, "energy_over_that_at_4.4_Å_eV": {"rev-vdW-DF2": -0.17, "RPBE": -0.18, "BEEF-vdW": -0.17, "r²SCAN+rVV10": -0.2, "range": "0.03 eV, 17% of their mean size", "signs": "agree"}, "in_rev-vdW-DF2": {"move_off_the_site_Å": 0.02, "height_over_the_clean_face's_outermost_atoms_Å": -0.28, "nearest_neighbours_Å": {"Ru": [2.63, 2.63, 2.66, 2.66, 2.66, 2.66, 2.67, 2.71, 2.71]}, "bader_charge_e": -0.38, "largest_move_of_a_film_atom_Å": 0.02, "it_and_its_neighbours_Å": "Ir 0.00 0.00 -0.28; Ru 2.41 1.01 0.00; Ru 0.19 2.60 0.00; Ru -2.01 -0.46 -1.96; Ru 0.20 -2.05 -1.96; Ru -0.46 1.69 -2.28; Ru 1.75 0.10 -2.28; Ru -1.55 -2.16 0.00; Ru 2.20 -1.58 -0.29; Ru -2.20 1.58 -0.29"}}, {"site_under_the_outermost_atoms_Å": 2.3, "the_guest_lies": "in the site", "formation_energy_eV": {"rev-vdW-DF2": -0.09, "RPBE": -0.1, "BEEF-vdW": -0.09, "r²SCAN+rVV10": -0.1, "range": "0.01 eV, of values near zero", "signs": "agree"}, "energy_over_that_at_4.4_Å_eV": {"rev-vdW-DF2": 0.13, "RPBE": 0.13, "BEEF-vdW": 0.13, "r²SCAN+rVV10": 0.14, "range": "0.01 eV, 8% of their mean size", "signs": "agree"}, "in_rev-vdW-DF2": {"move_off_the_site_Å": 0.01, "height_over_the_clean_face's_outermost_atoms_Å": -2.29, "nearest_neighbours_Å": {"Ru": [2.56, 2.66, 2.66, 2.66, 2.66, 2.66, 2.66, 2.66, 2.72, 2.72, 2.74, 2.74]}, "bader_charge_e": -0.29, "largest_move_of_a_film_atom_Å": 0.02, "it_and_its_neighbours_Å": "Ir 0.00 0.00 -2.29; Ru 0.66 0.92 0.01; Ru 0.21 2.62 -1.95; Ru 2.42 1.04 -1.95; Ru 0.46 -1.69 -0.29; Ru -1.75 -0.10 -0.29; Ru -1.54 -2.14 -1.95; Ru -1.97 -0.41 -4.03; Ru 0.23 -2.00 -4.03; Ru -2.20 1.59 -2.28; Ru 2.21 -1.59 -2.28; Ru -0.43 1.72 -4.37; Ru 1.77 0.13 -4.37"}}, {"site_under_the_outermost_atoms_Å": 4.4, "the_guest_lies": "in the site", "formation_energy_eV": {"rev-vdW-DF2": -0.23, "RPBE": -0.23, "BEEF-vdW": -0.21, "r²SCAN+rVV10": -0.24, "range": "0.03 eV, 13% of their mean size", "signs": "agree"}, "in_rev-vdW-DF2": {"move_off_the_site_Å": 0.01, "height_over_the_clean_face's_outermost_atoms_Å": -4.37, "nearest_neighbours_Å": {"Ru": [2.65, 2.65, 2.66, 2.66, 2.66, 2.67, 2.71, 2.71, 2.72, 2.72, 2.75, 2.75]}, "bader_charge_e": -0.36, "largest_move_of_a_film_atom_Å": 0.02, "it_and_its_neighbours_Å": "Ir 0.00 0.00 -4.37; Ru 0.23 -2.01 -6.08; Ru -1.98 -0.42 -6.08; Ru -1.54 -2.14 -4.02; Ru 2.42 1.04 -4.02; Ru 0.22 2.63 -4.02; Ru 0.65 0.90 -1.94; Ru 1.76 0.13 -6.42; Ru -0.44 1.71 -6.42; Ru 2.20 -1.59 -4.37; Ru -2.20 1.59 -4.37; Ru 0.44 -1.72 -2.27; Ru -1.77 -0.13 -2.27"}}], "run_times": ["rev-vdW-DF2 single points on a crystal at several volumes in VASP, 2 runs (1 to 2 atoms): 359 to 370 s each on 16 vCPUs (AMD EPYC).", "RPBE single points on a crystal at several volumes in VASP, 2 runs (1 to 2 atoms): 35 to 45 s each on 16 vCPUs (AMD EPYC).", "BEEF-vdW single points on a crystal at several volumes in VASP, 2 runs (1 to 2 atoms): 226 to 384 s each on 16 vCPUs (AMD EPYC, Intel Xeon).", "r²SCAN+rVV10 single points on a crystal at several volumes in VASP, 2 runs (1 to 2 atoms): 80 to 132 s each on 16 vCPUs (AMD EPYC).", "a search with the learned potential PET-MAD, 5 runs (60 atoms): 32 to 50 s each on 16 vCPUs (Intel Xeon).", "rev-vdW-DF2 relaxation of a slab in VASP, with the learned potential PET-MAD choosing the steps, 6 runs (60 atoms): 1,189 to 1,542 s each on 16 vCPUs (AMD EPYC, Intel Xeon).", "rev-vdW-DF2 single point on a slab in VASP, with Bader's charges by critic2, 5 runs (60 atoms): 1,058 to 1,959 s each on 16 vCPUs (AMD EPYC, Intel Xeon).", "RPBE, BEEF-vdW and r²SCAN+rVV10 single points on a slab in VASP, 5 runs (60 atoms): 3,825 to 6,721 s each on 16 vCPUs (AMD EPYC, Intel Xeon).", "rev-vdW-DF2 test for spin in VASP, 5 runs (60 atoms): 2,128 to 3,738 s each on 16 vCPUs (AMD EPYC, Intel Xeon)."]}